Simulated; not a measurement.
{"formula": "AgBi(CO3)2", "space_group": "C2/c", "property": "lattice thermal conductivity", "of": {"temperature_K": 300}, "method": {"name": "the phonons' Boltzmann equation by relaxation times, with three-phonon and isotope scattering, and wave-like tunnelling between branches, on forces from r²SCAN", "program": "The DFT code and phono3py 4.13, with our own scripts for the force constants", "known_error": "In our tests near 300 K, some in PBEsol, crystals that were too anharmonic for this method or had imaginary modes came out at 0.3 to 4 times the measured value."}, "notes": ["The crystal is taken as perfectly ordered, and any mixing of its elements on one kind of site, as in a solid solution, would usually lower the conductivity, and greatly if their masses differ widely.", "Wavevectors q are in the reciprocal axes of the conventional cell.", "The vibrations are calculated without spin–orbit coupling, which can shift them with such heavy atoms.", "The remaining notes are on the crystal's structure and ground state.", "r²SCAN puts Cu's and Ag's filled d levels too high, so such a compound's gap is typically 0.8 to 1.5 eV too narrow, and can close.", "With spin–orbit coupling a gap in r²SCAN is usually too narrow, so it needn't be nearer the real one than the gap without."], "caution": "Some of these results are doubtful; see the notes after them.", "values": {"conductivity_W_per_m_K": null}, "structure": {"cell": {"a": 10.017, "b": 8.238, "c": 7.559, "beta": 122.5}, "sites": [["Ag", "4e", 0, 0.0605, 0.25], ["Bi", "4e", 0, 0.5843, 0.25], ["C", "8f", 0.2393, 0.3708, 0.289], ["O", "8f", 0.0929, 0.3746, 0.1272], ["O", "8f", 0.1514, 0.1951, 0.7188], ["O", "8f", 0.239, 0.0546, 0.5467]], "relaxed_in": "r²SCAN", "starting_structure": "a calculated one from the Alexandria database"}, "ground_state": {"method": "r²SCAN", "program": "dft", "energy_above_hull_meV_per_atom": 34, "magnetic_order": "none"}, "notes_on_the_results": {"notes": ["The conductivity isn't settled, since the fitted force constants give imaginary phonons, among them a long sound wave of 7i cm⁻¹ at q = (0, 1/5, 0) (in the Brillouin zone of C2/c), with 44% of its kinetic energy on Bi, 26% on Ag and 24% on O, which may be the fit's error or a real instability.", "With the imaginary modes simply left out, phono3py gives 0.93 W/(m K) at 300 K, as a mean over directions, with principal values from 0.61 to 1.3. That is by relaxation times and tunnelling, and without four-phonon scattering. It may be far off, and counts as no value. In our test in DFT, five real crystals with modes of up to 110i cm⁻¹ came out at 0.3 to 1.9 times their measured conductivities.", "Its harmonic spectrum, by frozen waves, leaves it unsettled whether any mode is imaginary. The lowest came out at 5i cm⁻¹ at q = (0, 0, 1/4)."]}, "run_times": {"this_property": ["Drawing of randomly displaced supercells: 2 s on 4 vCPUs (AMD EPYC).", "r²SCAN single point, 56 runs: from 5 s (100 atoms, 2 k-points) to 22 s (100 atoms, 9 k-points) on 16 vCPUs (AMD EPYC), summing to 11 min.", "r²SCAN single point, 18 runs: from 18 s (60 atoms, 4 k-points) to 27 s (80 atoms, 2 k-points) on 4 vCPUs (AMD EPYC), summing to 6.9 min.", "r²SCAN DFPT permittivity and Born charges with their ground state (20 atoms, 36 k-points, further k-points of its own for the field's response): 18 s on 16 vCPUs (AMD EPYC).", "phono3py, harmonic phonons, after a fit of force constants to given forces (20 atoms, 350 q-points): 2.1 min on 16 vCPUs (AMD EPYC).", "phono3py, phonon Boltzmann transport by relaxation times with three-phonon scattering, after a fit of force constants to given forces (20 atoms, 350 q-points): 4.9 min on 16 vCPUs (AMD EPYC).", "Together these used 5.3 vCPU-hours."]}}